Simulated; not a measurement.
{"material": "amorphous SiO₂/largely crystalline HfO₂ with an oxide layer of 75% V and 25% Ge", "family": "dipole layers between amorphous silica and largely crystalline hafnia", "design": {"dopant": "Ge", "codopant": "V", "share": 75}, "added_cations_1e14_per_cm2": {"Ge": 1.81, "V": 5.44}, "method": "Learned potentials made this structure. NEP89 quenched the two films, and PET-MAD relaxed them, and then, with every mass set to 25 u, melted the middle of the stack at 5000 K, held it at 3200 K for 4.5 ps, cooled it to 1400 K in 9 ps and then to 100 K, and relaxed it. r²SCAN at 500 eV (PAW, Γ point, dipole correction) then relaxed it for up to 12 steps, towards 0.12 eV/Å. Atoms tagged 0 stayed where the potentials put them, and those tagged 2 moved as one body. The undoped stacks' and crystalline oxides' values were calculated beforehand in the DFT code, with the same PAW files. A threshold shift is the vacuum step of a blank, which is the same stack with a layer of HfO₂, less this stack's.", "check_against_measurements": "This method missed its check: for six elements, differences between mean shifts were 0.32 V off, where 0.25 was allowed and predicting no change gives 0.44. That supports a large change's direction, and not its size. The other quantities are unchecked. No measured shift was compared for Ge. No measured shift was compared for V.", "limits": "There is no silicon channel, gate metal or fixed charge, and the layer was put at the interface by hand. The potentials have no explicit long-range electrostatics. PET-MAD's energies favour large dipoles more than r²SCAN's do, so it probably exaggerates differences between layers. The slab's free faces can set its gap. The melt's height is fixed by an assumed volume for each oxide, which the added thickness mostly repeats.", "note": "This is one small glass. Its step scatters from glass to glass by 0.6 to 1.2 V, depending on the layer, so only the mean of many is a prediction. A state's shares are as the DFT code divides it among the atoms, and another division would give other shares.", "zero_of_the_shifts": "The blank only adds HfO₂ to HfO₂, which should shift nothing, yet its vacuum step lies 0.26 ± 0.05 V from that of the stack with no layer, for an unknown cause. So the zero of these shifts is unsure by about that much, and those from the blank were mostly more negative than the measured ones.", "threshold_shift_of_all_cells_V": {"mean": -0.283, "standard_error": 0.065, "cells": 126, "mean_from_the_stack_with_no_layer": -0.012}, "r2SCAN": {"vacuum_step_hafnia_less_silica_eV": -1.726, "slab_gap_eV": 2.397, "highest_filled_state_shares": {"O": 0.95, "Si": 0.0, "Hf": 0.05, "V": 0.0, "Ge": 0.0}, "lowest_empty_state_shares": {"O": 0.24, "Si": 0.01, "Hf": 0.0, "V": 0.74, "Ge": 0.01}, "threshold_shift_V": -0.131, "largest_force_left_eV_per_angstrom": 0.076, "dopants": {"Ge": {"effective_coordination_number": 3.99, "oxygen_bond_angstrom": 1.741, "share_of_its_oxygens_on_Si": 0.38, "share_of_its_oxygens_on_Hf": 0.12}, "V": {"effective_coordination_number": 3.78, "oxygen_bond_angstrom": 1.724, "share_of_its_oxygens_on_Si": 0.17, "share_of_its_oxygens_on_Hf": 0.54}}, "Si_O_Si_bridges": 44, "oxygens_on_one_Si": 8, "O_O_bonds": 0}, "structure_from_the_learned_potentials": {"cell_angstrom": [10.5, 10.5, 30.0], "elements": "O O Si O Si O O O O O Si Si O O O O O O O Si O O Si O O O O O Si O O O O Si O Si O Si O O Si O O O Si O O O Si O Si Si Si Si Si O O O O O O O O O Si Si Si Si O Si O Si Hf O O O Hf Hf O O O O O O Hf Hf O O O O O O O O O O O O O O O Hf Hf O O Hf Hf O O Hf Hf O O O Hf O O Hf Hf Hf O Hf O O O O O Hf O O Hf Hf O Hf O O O O Hf Hf O O Hf Hf O O V O O Ge O V V O O Ge O O V O O V O V O O O O O O O", "tags": "000100110111100000111011001101010000010101100100101111111100111110000000112212212121222121111221222222112111122221221122112121122211211112121112111111111111111111111111111", "positions_angstrom": [[3.497, 2.172, 6.343], [4.709, 10.22, 8.67], [0.591, 2.062, 8.705], [7.375, 2.531, 9.439], [2.102, 1.363, 6.353], [1.678, 7.81, 5.245], [0.726, 2.25, 10.297], [1.036, 1.42, 17.606], [9.574, 1.588, 8.361], [8.507, 0.489, 10.602], [6.79, 3.985, 9.85], [9.378, 5.163, 11.389], [5.378, 3.851, 10.716], [1.025, 2.388, 5.688], [9.637, 4.157, 6.436], [4.038, 8.484, 5.897], [7.383, 0.137, 8.312], [5.687, 0.768, 6.503], [4.592, 7.021, 10.884], [3.742, 3.745, 10.452], [10.21, 5.917, 10.211], [10.448, 8.305, 8.978], [4.512, 1.059, 9.671], [7.954, 4.628, 10.786], [1.365, 6.654, 7.626], [8.922, 6.267, 8.056], [8.222, 7.613, 10.283], [2.288, 7.532, 9.865], [2.509, 8.99, 6.003], [8.372, 9.045, 12.457], [2.26, 10.498, 5.478], [2.877, 10.326, 11.914], [4.19, 7.248, 8.274], [8.236, 1.189, 9.18], [9.948, 6.637, 5.71], [6.011, 10.142, 7.644], [7.526, 5.428, 6.016], [3.644, 6.646, 9.648], [5.747, 3.474, 6.418], [4.89, 8.969, 12.753], [4.978, 2.168, 6.957], [9.029, 6.349, 12.462], [10.367, 4.049, 11.995], [4.911, 2.234, 8.6], [9.001, 5.64, 6.565], [6.618, 7.094, 12.45], [5.216, 6.1, 6.378], [1.629, 1.094, 7.902], [1.144, 3.122, 11.619], [0.963, 3.523, 8.065], [5.044, 7.395, 12.384], [9.442, 7.064, 9.348], [4.424, 10.471, 12.38], [3.552, 5.402, 14.423], [8.06, 7.555, 11.921], [3.509, 5.03, 9.45], [6.654, 9.195, 19.17], [3.378, 2.117, 10.279], [6.573, 4.87, 8.471], [2.074, 9.091, 7.556], [8.685, 3.264, 16.246], [5.218, 0.525, 11.048], [0.167, 10.103, 11.714], [4.581, 1.019, 13.623], [9.096, 10.415, 11.979], [6.244, 4.941, 6.864], [4.938, 7.596, 6.906], [1.471, 7.997, 8.551], [6.199, 8.6, 7.178], [1.042, 6.544, 6.027], [1.518, 5.007, 5.743], [0.704, 3.779, 6.462], [7.111, 1.021, 19.708], [2.812, 9.525, 19.818], [6.384, 6.423, 22.94], [9.884, 3.9, 22.75], [9.738, 3.697, 20.692], [8.133, 5.307, 23.232], [8.129, 9.186, 24.686], [8.172, 10.364, 21.066], [6.383, 3.898, 22.748], [8.239, 5.136, 21.116], [2.883, 6.422, 22.941], [10.127, 8.265, 18.887], [4.633, 5.308, 23.232], [1.132, 0.06, 23.218], [8.136, 6.748, 24.752], [4.856, 2.557, 16.19], [9.882, 1.179, 22.932], [8.566, 6.434, 18.157], [2.591, 6.396, 19.542], [2.556, 1.606, 15.42], [7.974, 2.631, 20.751], [4.63, 9.187, 24.69], [4.633, 6.747, 24.755], [1.052, 4.858, 21.03], [6.38, 9.15, 22.736], [4.631, 3.934, 24.701], [9.883, 6.425, 22.93], [4.631, 1.492, 24.746], [9.883, 9.153, 22.734], [6.384, 7.897, 24.322], [0.35, 6.459, 19.069], [5.3, 10.358, 20.834], [2.883, 9.148, 22.736], [6.547, 4.135, 20.593], [2.943, 4.336, 20.417], [8.522, 1.353, 18.386], [8.143, 3.556, 13.852], [1.132, 5.308, 23.231], [9.883, 7.895, 24.317], [1.134, 3.934, 24.703], [1.132, 1.491, 24.748], [1.918, 5.631, 14.429], [2.883, 7.896, 24.323], [2.882, 1.174, 22.93], [4.89, 7.791, 20.736], [4.616, 9.749, 18.755], [9.883, 2.641, 24.33], [6.382, 2.64, 24.328], [5.576, 2.504, 19.931], [1.708, 0.881, 19.476], [8.131, 3.933, 24.704], [10.089, 4.48, 18.815], [2.881, 3.898, 22.747], [3.748, 4.327, 18.505], [7.911, 7.847, 20.997], [4.631, 0.058, 23.216], [1.128, 6.746, 24.752], [6.382, 1.175, 22.934], [4.456, 2.36, 18.242], [9.897, 2.548, 17.741], [8.132, 1.491, 24.75], [2.775, 7.965, 20.925], [0.77, 10.371, 21.033], [7.049, 4.257, 18.586], [0.134, 2.172, 19.81], [1.131, 9.186, 24.688], [9.736, 9.0, 20.661], [8.132, 0.061, 23.217], [9.758, 5.732, 15.262], [0.8, 7.529, 20.94], [3.789, 6.37, 17.743], [2.882, 2.64, 24.326], [7.063, 5.536, 15.921], [1.036, 9.561, 16.732], [8.526, 1.886, 14.657], [2.504, 4.028, 11.504], [4.688, 5.006, 21.128], [8.356, 4.638, 15.2], [3.34, 0.738, 18.134], [6.42, 8.677, 20.805], [1.008, 0.41, 15.931], [1.383, 6.32, 17.255], [5.799, 0.814, 18.111], [1.408, 0.308, 12.692], [3.802, 3.822, 14.058], [1.354, 2.053, 12.814], [0.866, 5.401, 15.817], [3.97, 8.309, 17.6], [7.189, 1.213, 15.087], [3.963, 2.228, 14.814], [4.235, 6.419, 13.381], [7.159, 5.731, 17.718], [4.004, 5.702, 15.922], [5.75, 6.514, 18.267], [2.88, 2.392, 20.019], [9.887, 1.152, 15.754], [1.267, 10.183, 14.297], [8.989, 1.033, 13.152], [0.865, 3.854, 16.285]]}, "structure_after_r2SCAN": {"cell_angstrom": [10.5, 10.5, 30.0], "elements": "O O Si O Si O O O O O Si Si O O O O O O O Si O O Si O O O O O Si O O O O Si O Si O Si O O Si O O O Si O O O Si O Si Si Si Si Si O O O O O O O O O Si Si Si Si O Si O Si Hf O O O Hf Hf O O O O O O Hf Hf O O O O O O O O O O O O O O O Hf Hf O O Hf Hf O O Hf Hf O O O Hf O O Hf Hf Hf O Hf O O O O O Hf O O Hf Hf O Hf O O O O Hf Hf O O Hf Hf O O V O O Ge O V V O O Ge O O V O O V O V O O O O O O O", "tags": "000100110111100000111011001101010000010101100100101111111100111110000000112212212121222121111221222222112111122221221122112121122211211112121112111111111111111111111111111", "positions_angstrom": [[3.497, 2.172, 6.343], [4.709, 10.22, 8.67], [0.591, 2.062, 8.705], [7.372, 2.527, 9.439], [2.102, 1.363, 6.353], [1.678, 7.81, 5.245], [0.762, 2.244, 10.292], [1.284, 1.07, 17.571], [9.574, 1.588, 8.361], [8.519, 0.493, 10.606], [6.806, 3.987, 9.849], [9.417, 5.144, 11.372], [5.399, 3.865, 10.718], [1.025, 2.388, 5.688], [9.637, 4.157, 6.436], [4.038, 8.484, 5.897], [7.383, 0.137, 8.312], [5.687, 0.768, 6.503], [4.602, 6.937, 10.87], [3.766, 3.734, 10.454], [10.24, 5.896, 10.188], [10.448, 8.305, 8.978], [4.545, 1.05, 9.678], [7.984, 4.618, 10.778], [1.365, 6.654, 7.626], [8.922, 6.267, 8.056], [8.247, 7.59, 10.274], [2.294, 7.514, 9.857], [2.509, 8.99, 6.003], [8.448, 9.016, 12.437], [2.26, 10.498, 5.478], [2.95, 10.337, 11.874], [4.19, 7.248, 8.274], [8.236, 1.189, 9.18], [9.948, 6.637, 5.71], [6.011, 10.142, 7.644], [7.526, 5.428, 6.016], [3.638, 6.613, 9.632], [5.747, 3.474, 6.418], [4.884, 8.868, 12.719], [4.978, 2.168, 6.957], [9.085, 6.329, 12.449], [10.398, 4.032, 11.992], [4.911, 2.234, 8.6], [9.001, 5.64, 6.565], [6.671, 7.065, 12.411], [5.216, 6.1, 6.378], [1.629, 1.094, 7.902], [1.177, 3.106, 11.62], [0.963, 3.523, 8.065], [5.091, 7.3, 12.356], [9.465, 7.049, 9.34], [4.499, 10.387, 12.338], [3.756, 5.225, 14.423], [8.114, 7.53, 11.907], [3.505, 4.995, 9.427], [6.956, 8.928, 19.169], [3.427, 2.099, 10.316], [6.573, 4.87, 8.471], [2.074, 9.091, 7.556], [8.899, 3.053, 16.292], [5.286, 0.482, 11.023], [0.232, 10.088, 11.614], [4.769, 0.886, 13.6], [9.166, 10.38, 11.938], [6.244, 4.941, 6.864], [4.938, 7.596, 6.906], [1.471, 7.997, 8.551], [6.199, 8.6, 7.178], [1.042, 6.544, 6.027], [1.518, 5.007, 5.743], [0.704, 3.779, 6.462], [7.396, 0.764, 19.722], [3.118, 9.246, 19.847], [6.705, 6.132, 22.952], [10.205, 3.609, 22.763], [10.068, 3.423, 20.699], [8.455, 5.016, 23.245], [8.451, 8.896, 24.698], [8.461, 10.086, 21.077], [6.705, 3.607, 22.761], [8.568, 4.856, 21.129], [3.205, 6.131, 22.954], [10.498, 8.119, 18.875], [4.954, 5.017, 23.244], [1.453, -0.231, 23.23], [8.458, 6.457, 24.765], [5.035, 2.322, 16.185], [10.204, 0.888, 22.944], [8.928, 6.245, 18.297], [2.896, 6.121, 19.548], [2.726, 1.379, 15.348], [8.288, 2.358, 20.758], [4.952, 8.896, 24.702], [4.955, 6.456, 24.768], [1.377, 4.556, 21.063], [6.702, 8.86, 22.749], [4.953, 3.643, 24.714], [10.205, 6.134, 22.943], [4.952, 1.201, 24.759], [10.205, 8.862, 22.747], [6.705, 7.606, 24.335], [0.574, 6.239, 19.051], [5.628, 10.112, 20.83], [3.205, 8.857, 22.748], [6.866, 3.862, 20.622], [3.258, 4.078, 20.406], [8.796, 1.091, 18.378], [8.241, 3.386, 13.933], [1.454, 5.017, 23.243], [10.205, 7.604, 24.33], [1.455, 3.643, 24.715], [1.454, 1.2, 24.761], [2.124, 5.447, 14.463], [3.205, 7.606, 24.336], [3.204, 0.883, 22.943], [5.193, 7.561, 20.751], [4.91, 9.468, 18.772], [10.205, 2.35, 24.343], [6.704, 2.349, 24.341], [5.89, 2.265, 19.918], [2.004, 0.603, 19.452], [8.453, 3.642, 24.717], [10.396, 4.214, 18.826], [3.203, 3.607, 22.76], [4.082, 4.07, 18.503], [8.23, 7.576, 20.977], [4.953, -0.233, 23.229], [1.45, 6.455, 24.765], [6.704, 0.884, 22.947], [4.733, 2.076, 18.246], [10.175, 2.272, 17.731], [8.454, 1.2, 24.763], [3.064, 7.676, 20.935], [1.092, 10.115, 21.047], [7.4, 4.058, 18.62], [0.434, 1.894, 19.775], [1.453, 8.895, 24.701], [10.061, 8.768, 20.667], [8.454, -0.23, 23.23], [9.973, 5.514, 15.282], [1.074, 7.247, 20.931], [4.1, 6.099, 17.76], [3.204, 2.349, 24.339], [7.338, 5.391, 16.055], [1.179, 9.241, 16.555], [8.683, 1.707, 14.709], [2.535, 4.016, 11.515], [5.002, 4.728, 21.14], [8.559, 4.439, 15.272], [3.623, 0.442, 18.128], [6.747, 8.42, 20.809], [1.172, 0.153, 15.872], [1.619, 6.065, 17.267], [6.083, 0.553, 18.122], [1.457, 0.285, 12.624], [3.981, 3.642, 14.046], [1.389, 2.023, 12.803], [1.079, 5.172, 15.834], [4.254, 8.033, 17.621], [7.363, 0.994, 15.133], [4.132, 2.043, 14.8], [4.373, 6.266, 13.366], [7.491, 5.561, 17.832], [4.268, 5.505, 15.906], [6.043, 6.276, 18.368], [3.176, 2.133, 19.968], [10.069, 0.967, 15.748], [1.33, 10.06, 14.186], [9.127, 0.952, 13.156], [1.084, 3.613, 16.281]]}, "run_times": ["melt and quench of 2 cells with the learned potential PET-MAD, 64 runs (171 atoms): 2,425 to 5,981 s each on 4 vCPUs (AMD EPYC, Intel Xeon).", "r²SCAN relaxation, 128 runs (171 atoms): 120 to 1,253 s each on 16 vCPUs (AMD EPYC, Intel Xeon).", "HSE06 single point, 4 runs (171 atoms): 640 to 1,909 s each on 16 vCPUs (AMD EPYC, Intel Xeon)."]}